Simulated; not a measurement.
{"formula": "Ga5P3Se3", "space_group": "Pmm2", "property": "band gap under pressure", "method": {"name": "r²SCAN, from cells of slightly less and more volume with the shape and atoms relaxed, at 0 K", "program": "dft", "known_error": "In our tests of r²SCAN on nine mostly stiff crystals without moments, the gap's dE/d ln V was on average 1.0 eV from the measured one and its dE/dP 7 meV per GPa, though a soft crystal's error per GPa can be many times that."}, "caution": "Some of these results are doubtful; see the notes after them.", "values": {"gap_slope_with_pressure_meV_per_GPa": 28.7, "gap_slope_with_log_volume_eV": -1.71, "least_direct_gap_slope_with_log_volume_eV": null, "hydrostatic_bulk_modulus_GPa": 59.5}, "structure": {"cell": {"a": 3.86, "b": 11.578, "c": 5.509}, "sites": [["Ga", "1a", 0, 0, 0], ["Ga", "2g", 0, 0.3365, 0.0084], ["Ga", "2h", 0.5, 0.1632, 0.4969], ["P", "1c", 0.5, 0, 0.7516], ["P", "2g", 0, 0.1667, 0.2493], ["Se", "1b", 0, 0.5, 0.2591], ["Se", "2h", 0.5, 0.3412, 0.7306]], "relaxed_in": "r²SCAN", "starting_structure": "a calculated one, made by putting other elements into a structure from the Materials Project or the Crystallography Open Database and relaxing it with the learned potential PET-OMat"}, "ground_state": {"method": "r²SCAN", "program": "dft", "energy_above_hull_meV_per_atom": 6, "band_gap_eV": 1.08, "magnetic_order": "none"}, "notes_on_the_results": {"notes": ["With 2% less and more volume (steps of 0.02 in ln V), and the shape and atoms relaxed, the pressure changes by +1.25 and −1.13 GPa, which is a bulk modulus of 59.5 GPa. Each 1% of volume changes a by 0.30%, b by 0.34% and c by 0.36%.", "The r²SCAN gap changes by +34 meV when squeezed and by −35 meV when stretched, so dE/d ln V is −1.71 eV and dE/dP is 28.7 meV per GPa.", "The least direct gap changes by +69 meV when squeezed and by −83 meV when stretched. Those make no single slope. The squeezed side alone gives a dE/d ln V of −3.43 eV and the stretched side −4.16, and neither counts as a result.", "The remaining notes are on the crystal's structure and ground state.", "At its size, the gap in r²SCAN is typically 20 to 40% too narrow, by our tests, and can be under half the real one."]}, "run_times": {"this_property": ["r²SCAN relaxation in a fixed cell, 6 runs (11 atoms, 180 k-points): from 13 s (1 step) to 32 s (5 steps) on 16 vCPUs (AMD EPYC), summing to 2.3 min.", "r²SCAN single point with band energies, 3 runs (11 atoms): from 14 s (40 k-points, bands at 38 k-points) to 35 s (32 k-points, bands at 37 k-points) on 4 vCPUs (AMD EPYC), summing to 66 s.", "Together these used 41 vCPU-minutes."]}}